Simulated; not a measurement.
{"formula": "AgZnPS4", "space_group": "Pna2_1", "property": "point defect", "of": {"defect": "N on S's site", "site": ["S", "4a", 0.113, 0.7482, 0.3295]}, "method": {"name": "r²SCAN supercell at one k-point, searched from several starting structures in PBEsol, corrected for its size, and set against HSE06's band edges", "program": "VASP 6.6.1, with our DFT code for the band edges and the permittivity, and pydefect 0.10.1 for the correction", "known_error": "Twenty-four acceptors' levels were 0.26 eV from measured ones on average, and mostly too deep, and localised holes were up to 0.8 eV too deep; formation energies were 0.5 eV off for Schottky and Frenkel pairs, nearly all in halides, and a like calculation of neutral oxygen vacancies was 0.8 eV off."}, "notes": ["N₂ is taken as no richer than at 1000 K and 1 bar, and all else is at 0 K.", "The remaining notes are on the crystal's structure and ground state.", "r²SCAN puts Cu's and Ag's filled d levels too high, so such a compound's gap is typically 0.6 to 1.1 eV too narrow, and can close."], "caution": "Some of these results are doubtful; see the notes after them.", "values": {"host_band_gap_eV": 3.4, "stable_charges": [0, -1], "further_charges_may_be_stable": true, "transition_levels": [{"charges": "0/-1", "above_valence_band_eV": 0.77, "below_conduction_band_eV": 2.63, "kind": "hole localised at the defect"}], "formation_energy_with_fermi_level_at_valence_band_top_eV": {"+2": 3.0, "+1": 2.98, "0": 2.75, "-1": 3.52}, "formation_energy_with_fermi_level_in_mid_gap_eV": 1.82, "growth_for_these_energies": {"favours_the_defect": "most", "chemical_potentials_from_elements_at_0_K_eV": {"N": -1.03, "S": -0.31}, "in_equilibrium_with": ["N₂ gas at 1000 K and 1 bar", "solid ZnS from the Materials Project", "solid Ag₂ZnP₂S₆ from the Materials Project"]}, "unpaired_electrons": {"0": 1, "-1": 0}}, "structure": {"cell": {"a": 12.589, "b": 7.609, "c": 6.117}, "sites": [["Ag", "4a", 0.0731, 0.2195, 0], ["Zn", "4a", 0.1589, 0.4846, 0.4966], ["P", "4a", 0.0952, 0.7314, 0.9945], ["S", "4a", 0.0624, 0.2326, 0.4133], ["S", "4a", 0.113, 0.7482, 0.3295], ["S", "4a", 0.168, 0.9465, 0.8549], ["S", "4a", 0.1696, 0.5099, 0.881]], "relaxed_in": "r²SCAN", "starting_structure": "a measured one from the Crystallography Open Database"}, "ground_state": {"method": "r²SCAN", "program": "our DFT code", "energy_above_hull_meV_per_atom": 0, "magnetic_order": "none"}, "notes_on_the_results": {"notes": ["Charges from +3 to −1 were calculated, in a supercell of 56 atoms whose images lie 9.8 Å apart. There, at one mean-value k-point, away from Γ, VASP relaxed 21 defect structures with PBEsol, and then, with r²SCAN, the best at each charge that the defect held. A relaxation stops, often at its first step in the second functional, once it is predicted to gain under 4 meV more in the first or 8 meV in the second, and that gain is counted. One that runs out of steps may have up to 50 meV left. The size correction (after Kumagai and Oba) uses a static permittivity of 8.4 to 8.7 by axis. Of three sites it is on the one that is lowest at a charge of −1, by 0.02 and 0.17 eV in PBEsol. Its other charges were started only there, and on another site its levels may differ. Of the four sites that S has, only three were calculated.", "Aligned by the mean electrostatic potential, HSE06's valence-band top lies 0.48 eV below r²SCAN's, and its conduction-band bottom 0.27 eV above r²SCAN's, whose gap is 2.64 eV with the supercell's settings. Unless it is said below, a deep level stays put while those edges move, so its depth changes by that edge's shift.", "At the level (0/−1) the hole is localised on a single N (one with 1 Ag, 1 P and 1 Zn neighbours). Its energy is taken from the orbital that it empties, in the distorted cell with that orbital filled, since r²SCAN would spread it out, and moves with the valence-band top from r²SCAN to HSE06. In our tests holes that spread this far over their neighbours came out 0.2 to 0.3 eV too deep in a cell of the usual size. It isn't known whether the defect can turn positive, since no starting structure put a second hole into the first one's distortion.", "At a charge of −1, it has 1 P at 1.55 Å, 1 Zn at 1.91 Å and 1 Ag at 2.26 Å, where S had 1 P at 2.07 Å, 1 Zn at 2.32 Å and 1 Ag at 2.58 Å, and lies 0.5 Å off the site. At a charge of 0 the defect has the localised hole. 42% of its orbital is on one N, with 16% on one Ag and 20% in all on two S nearby. The N's bond to P, of 1.55 Å, lengthens by 0.06 Å, its bond to Zn, of 1.91 Å, lengthens by 0.06 Å, and its bond to Ag, of 2.26 Å, shortens by 0.03 Å.", "At a charge of +1 it or the atoms near it can rearrange, but the best such structure that was found misses being stable by 0.22 eV where it comes nearest: it has 1 P at 1.67 Å, 1 S at 1.86 Å, 1 Zn at 2.00 Å and 1 Ag at 2.42 Å, where S had 1 P at 2.07 Å, 1 Zn at 2.32 Å and 1 Ag at 2.58 Å, and lies 0.6 Å off the site, and one S atom has moved 1.9 Å towards the defect's site.", "The following capture's numbers are only for information, and aren't settled, since the carrier is loosely trapped, and in GaN such a one's emission came out 0.8 eV too low. At a charge of 0 the defect can capture an electron from the conduction-band bottom, which frees 2.63 eV. The atoms then move, by 2.7 amu^½ Å in mass-weighted distance, and give 0.40 eV to phonons, so the emission peaks at 2.23 eV. Of that relaxation, 0.11 eV is the correction for the cell's size, mostly for the ions' polarisation beyond it. The motion and its forces are only those within the cell. By the forces that set off that motion, the phonons' mean energy is 61 meV, and so the Huang–Rhys factor is 6.4. That makes the band 0.37 eV wide at half its height in the cold, and 0.40 eV at 300 K. The two states' parabolas cross 3.1 eV up, which is the classical barrier to capture without light. Any error in HSE06's gap passes into these energies.", "With the Fermi level at the valence-band top, the formation energy is 4.31 eV at a charge of +3. By these runs that charge is never stable, and in a larger cell the defect may not keep it.", "Only the nearest neighbours are listed, so longer bonds may be left out. HSE06 often makes so wide a gap too narrow, by a few tenths of an eV or, in the widest, by over 2 eV, so levels may lie further from one edge or both than is given, and one just inside the true gap may be missed. The edges' error also passes into the formation energies of charged states, and of those with a shallow or localised carrier."]}, "run_times": {"this_property": ["Our DFT code, r²SCAN single point (28 atoms, 18 k-points): 26 s on 4 vCPUs (AMD EPYC).", "Our DFT code, HSE06 single point with band energies (28 atoms, 18 k-points, bands at 5 k-points): 3.5 min on 32 vCPUs (AMD EPYC).", "Our DFT code, r²SCAN single point with band energies (28 atoms, 32 k-points, bands at 4 k-points): 37 s on 4 vCPUs (AMD EPYC).", "Our DFT code, r²SCAN DFPT Γ-point phonons, permittivity and Born charges with their ground state (28 atoms, 36 k-points, further k-points of its own for the field's response): 5.1 min on 16 vCPUs (AMD EPYC).", "pydefect, finite-size charge corrections, 28 runs: 2 to 4 s each on 4 vCPUs, summing to 65 s.", "Its runs, timed or not, include those on the perfect crystal, and any on an element, but not those behind its hull of competing phases."]}}